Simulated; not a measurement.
{"formula": "Cs2Cd3Te4", "space_group": "Ibam", "property": "the band gap in LAK, TASK, mTASK or HLE17, semilocal stand-ins for a hybrid", "method": {"name": "a meta-GGA made for gaps, starting from the crystal as relaxed in r²SCAN+rVV10", "program": "VASP 6.6.1", "settings": {"functional": "HLE17"}, "run_in": "HLE17", "in_general": "Each meta-GGA is self-consistent on the ground state's structure and magnetic order, without spin–orbit coupling. In our tests against measured gaps, mean errors for s–p semiconductors and wide-gap insulators were: TASK +0.1 and −0.5 eV, mTASK +0.4 and +0.5, LAK −0.2 and −2.4, HLE17 −0.3 and −1.7, and r²SCAN −0.6 and −2.5. All were low for oxides with empty d shells, and TASK averaged −0.7 in oxides and fluorides. VASP gives the levels, and our own scripts find the band edges. Any check in GPAW calls Libxc through a wrapper of our own for LAK and HLE17, and makes some of its PAW files afresh.", "caveats": ["HLE17's authors scaled its exchange and correlation empirically, partly to match semiconductors' measured band gaps, and this crystal may have been among those used."]}, "values": {"band_gap_in_HLE17_in_eV": 2.42, "excess_of_the_least_direct_gap_over_the_band_gap_in_HLE17_in_eV": 0}, "structure": {"cell": {"a": 6.716, "b": 13.124, "c": 15.493}, "sites": [["Cs", "8j", 0.2309, 0.3779, 0], ["Cd", "4a", 0, 0, 0.25], ["Cd", "8g", 0, 0.2719, 0.25], ["Te", "16k", 0.2267, 0.8699, 0.3595]], "relaxed_in": "r²SCAN+rVV10", "starting_structure": "a measured one from the Crystallography Open Database"}, "notes_on_the_results": {"notes": ["Band gap in HLE17, by VASP, on the structure that r²SCAN+rVV10 gave: 2.42 eV, direct, at Γ.", "Band gap in r²SCAN+rVV10 itself, by our DFT code in the ground state: 2.17 eV, direct, at Γ."]}, "run_times": {"this_calculation": ["VASP, HLE17 ground state and band-edge search (18 atoms, 24 k-points): 11 min on 16 vCPUs (AMD EPYC)."]}}